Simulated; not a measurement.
{"material": "amorphous SiO₂/largely crystalline HfO₂ with an oxide layer of 75% Sr and 25% B", "family": "dipole layers between amorphous silica and largely crystalline hafnia", "design": {"dopant": "B", "codopant": "Sr", "share": 75}, "added_cations_1e14_per_cm2": {"B": 1.81, "Sr": 5.44}, "method": "Learned potentials made this structure. NEP89 quenched the two films, and PET-MAD relaxed them, and then, with every mass set to 25 u, melted the middle of the stack at 5000 K, held it at 3200 K for 4.5 ps, cooled it to 1400 K in 9 ps and then to 100 K, and relaxed it. r²SCAN at 500 eV (PAW, Γ point, dipole correction) then relaxed it for up to 12 steps, towards 0.12 eV/Å. Atoms tagged 0 stayed where the potentials put them, and those tagged 2 moved as one body. The undoped stacks' and crystalline oxides' values were calculated beforehand in the DFT code, with the same PAW files. A threshold shift is the vacuum step of a blank, which is the same stack with a layer of HfO₂, less this stack's.", "check_against_measurements": "This method missed its check: for six elements, differences between mean shifts were 0.32 V off, where 0.25 was allowed and predicting no change gives 0.44. That supports a large change's direction, and not its size. The other quantities are unchecked. No measured shift was compared for B. Measured with Sr alone, in other stacks: the most negative of five caps of unknown dose (Kirsch et al., Applied Physics Letters, 2008), whose shifts were 0.25 to 0.6 V in size (Sivasubramani et al., VLSI Symposium 2007).", "limits": "There is no silicon channel, gate metal or fixed charge, and the layer was put at the interface by hand. The potentials have no explicit long-range electrostatics. PET-MAD's energies favour large dipoles more than r²SCAN's do, so it probably exaggerates differences between layers. The slab's free faces can set its gap. The melt's height is fixed by an assumed volume for each oxide, which the added thickness mostly repeats.", "note": "This is one small glass. Its step scatters from glass to glass by 0.6 to 1.2 V, depending on the layer, so only the mean of many is a prediction. A state's shares are as the DFT code divides it among the atoms, and another division would give other shares.", "zero_of_the_shifts": "The blank only adds HfO₂ to HfO₂, which should shift nothing, yet its vacuum step lies 0.26 ± 0.05 V from that of the stack with no layer, for an unknown cause. So the zero of these shifts is unsure by about that much, and those from the blank were mostly more negative than the measured ones.", "threshold_shift_of_all_cells_V": {"mean": -0.932, "standard_error": 0.089, "cells": 127, "mean_from_the_stack_with_no_layer": -0.661}, "r2SCAN": {"vacuum_step_hafnia_less_silica_eV": 0.66, "slab_gap_eV": 3.471, "highest_filled_state_shares": {"O": 0.96, "Si": 0.0, "Hf": 0.04, "Sr": 0.0, "B": 0.0}, "lowest_empty_state_shares": {"O": 0.72, "Si": 0.23, "Hf": 0.01, "Sr": 0.04, "B": 0.0}, "threshold_shift_V": -2.049, "largest_force_left_eV_per_angstrom": 0.113, "dopants": {"B": {"effective_coordination_number": 2.97, "oxygen_bond_angstrom": 1.374, "share_of_its_oxygens_on_Si": 0.0, "share_of_its_oxygens_on_Hf": 1.0}, "Sr": {"effective_coordination_number": 4.51, "oxygen_bond_angstrom": 2.469, "share_of_its_oxygens_on_Si": 0.45, "share_of_its_oxygens_on_Hf": 0.59}}, "Si_O_Si_bridges": 46, "oxygens_on_one_Si": 4, "O_O_bonds": 0}, "structure_from_the_learned_potentials": {"cell_angstrom": [10.5, 10.5, 29.0], "elements": "O O O Si O O Si Si O O O O O O Si O O Si Si O O O Si O O Si Si Si Si O O O Si Si O O O O O O O O O Si O Si O O O O O O Si Si Si O Si O Si O Si O O Si O Si Si O O O O O O O Hf O O O Hf O O O Hf O O O O Hf Hf Hf O Hf Hf Hf O Hf Hf O Hf O Hf Hf O O O Hf Hf O O O O O Hf O O O Hf O O O Hf Hf O Hf O Hf Hf O O O O O O O O O Hf O O O O O O O Sr Sr Sr O Sr O B O O O O O O Sr B Sr O", "tags": "00101011101100111000011000001111010101111000110011001100011111110000110021212221121112122211212111211121221221111212221222212111111222112222121211111111111111111", "positions_angstrom": [[1.993, 1.491, 8.944], [4.124, 2.274, 7.547], [1.649, 9.583, 12.173], [9.264, 4.665, 6.022], [8.704, 9.045, 10.155], [5.684, 2.677, 5.515], [4.883, 10.097, 9.591], [4.21, 4.72, 12.326], [8.102, 1.016, 10.337], [8.797, 4.752, 7.577], [7.471, 8.77, 12.434], [1.178, 5.764, 9.763], [2.145, 7.383, 8.007], [10.11, 0.345, 8.699], [6.63, 5.47, 10.671], [9.995, 8.203, 12.758], [3.55, 3.184, 9.926], [0.971, 0.713, 7.936], [4.201, 2.12, 5.941], [4.209, 0.537, 5.579], [8.827, 8.846, 6.032], [4.782, 3.154, 12.131], [8.675, 10.412, 9.283], [0.707, 1.694, 6.654], [6.186, 9.282, 6.012], [2.077, 8.446, 6.774], [9.853, 7.606, 6.342], [4.667, 9.713, 6.4], [4.191, 2.131, 11.007], [4.099, 9.408, 13.132], [7.706, 4.73, 11.692], [6.654, 4.64, 9.27], [0.854, 7.152, 8.972], [9.118, 3.973, 11.297], [7.365, 2.613, 7.646], [5.149, 5.564, 11.271], [4.688, 10.034, 7.988], [3.594, 9.511, 10.394], [1.536, 6.87, 12.187], [0.663, 8.238, 10.174], [3.182, 1.132, 11.839], [10.065, 7.369, 7.968], [2.804, 2.816, 5.368], [7.881, 3.848, 8.564], [5.123, 1.131, 10.132], [8.231, 1.272, 11.954], [1.689, 9.894, 7.379], [1.978, 3.761, 7.645], [10.451, 4.755, 11.73], [7.251, 6.925, 10.469], [3.549, 8.567, 6.099], [7.71, 10.076, 8.035], [3.246, 9.942, 11.931], [1.355, 5.478, 11.361], [2.926, 2.761, 8.514], [8.186, 3.61, 5.349], [1.425, 3.113, 6.26], [6.103, 9.211, 10.141], [8.835, 9.284, 13.189], [9.155, 2.626, 12.18], [7.344, 8.481, 10.826], [2.642, 4.643, 11.832], [9.329, 0.185, 12.528], [0.805, 8.261, 11.784], [9.304, 6.249, 5.606], [7.235, 2.443, 6.024], [7.643, 9.903, 6.425], [7.726, 0.898, 5.733], [8.972, 3.555, 9.747], [4.419, 5.179, 13.818], [0.268, 4.088, 5.689], [0.856, 7.983, 5.791], [8.242, 4.635, 23.598], [5.967, 8.781, 15.671], [1.698, 2.883, 23.222], [0.257, 1.944, 17.246], [8.24, 1.136, 23.594], [0.226, 9.884, 21.837], [9.612, 8.133, 22.123], [4.201, 1.16, 20.027], [5.693, 9.949, 18.501], [0.224, 2.885, 21.835], [3.559, 9.881, 19.24], [7.661, 10.412, 17.369], [6.963, 7.583, 19.466], [2.949, 9.89, 21.639], [1.792, 8.581, 19.58], [1.698, 9.884, 23.224], [1.698, 6.382, 23.218], [6.949, 6.383, 23.226], [6.891, 4.979, 18.979], [3.22, 2.875, 19.466], [4.364, 8.135, 22.12], [0.194, 9.877, 19.422], [2.992, 8.136, 23.59], [6.78, 8.392, 17.393], [5.454, 6.336, 19.316], [10.257, 9.608, 17.585], [6.945, 2.883, 23.223], [1.466, 3.765, 19.358], [7.01, 3.45, 17.735], [8.726, 6.483, 19.299], [0.55, 1.134, 23.65], [0.778, 5.389, 16.399], [2.993, 4.633, 23.589], [9.612, 1.134, 22.123], [10.097, 3.613, 15.75], [5.801, 8.137, 23.651], [5.474, 2.882, 21.832], [3.239, 2.473, 17.568], [4.102, 7.854, 19.928], [8.843, 2.042, 15.267], [2.18, 0.874, 16.698], [2.951, 6.385, 21.634], [2.584, 6.203, 17.764], [5.477, 6.385, 21.836], [4.36, 1.133, 22.123], [0.551, 4.636, 23.648], [1.171, 3.31, 14.68], [8.2, 9.884, 21.639], [6.948, 9.884, 23.223], [9.61, 4.634, 22.123], [8.243, 8.134, 23.596], [10.21, 2.958, 19.13], [0.552, 8.131, 23.649], [2.159, 6.703, 19.71], [9.505, 0.364, 16.186], [5.279, 6.95, 17.483], [8.391, 7.14, 17.375], [9.792, 1.159, 19.95], [6.628, 1.712, 18.557], [8.199, 6.384, 21.64], [0.227, 6.383, 21.829], [5.8, 4.634, 23.647], [5.974, 3.5, 16.128], [9.467, 4.662, 20.027], [4.363, 4.633, 22.118], [5.798, 1.133, 23.649], [2.946, 2.879, 21.636], [2.991, 1.135, 23.598], [4.131, 4.726, 19.896], [8.196, 2.887, 21.639], [9.642, 8.149, 20.028], [5.479, 9.885, 21.83], [1.16, 1.442, 13.376], [7.089, 3.638, 14.029], [9.705, 7.029, 15.405], [8.94, 4.89, 14.815], [3.889, 7.788, 15.67], [6.916, 1.358, 12.81], [1.227, 5.919, 17.542], [0.425, 6.32, 18.598], [8.76, 9.379, 14.78], [8.974, 3.689, 17.63], [3.274, 1.348, 15.126], [3.238, 9.718, 17.24], [0.778, 0.149, 15.325], [5.441, 0.319, 14.536], [6.639, 0.408, 18.197], [3.426, 3.798, 15.602], [1.88, 0.597, 19.032]]}, "structure_after_r2SCAN": {"cell_angstrom": [10.5, 10.5, 29.0], "elements": "O O O Si O O Si Si O O O O O O Si O O Si Si O O O Si O O Si Si Si Si O O O Si Si O O O O O O O O O Si O Si O O O O O O Si Si Si O Si O Si O Si O O Si O Si Si O O O O O O O Hf O O O Hf O O O Hf O O O O Hf Hf Hf O Hf Hf Hf O Hf Hf O Hf O Hf Hf O O O Hf Hf O O O O O Hf O O O Hf O O O Hf Hf O Hf O Hf Hf O O O O O O O O O Hf O O O O O O O Sr Sr Sr O Sr O B O O O O O O Sr B Sr O", "tags": "00101011101100111000011000001111010101111000110011001100011111110000110021212221121112122211212111211121221221111212221222212111111222112222121211111111111111111", "positions_angstrom": [[1.993, 1.491, 8.944], [4.124, 2.274, 7.547], [1.63, 9.518, 12.167], [9.264, 4.665, 6.022], [8.669, 8.988, 10.106], [5.684, 2.677, 5.515], [4.849, 10.084, 9.588], [4.102, 4.695, 12.315], [8.07, 0.98, 10.313], [8.797, 4.752, 7.577], [7.392, 8.636, 12.345], [1.108, 5.745, 9.746], [2.145, 7.383, 8.007], [10.11, 0.345, 8.699], [6.551, 5.423, 10.644], [9.931, 8.15, 12.696], [3.557, 3.167, 9.922], [0.971, 0.713, 7.936], [4.201, 2.12, 5.941], [4.209, 0.537, 5.579], [8.827, 8.846, 6.032], [4.7, 3.132, 12.161], [8.674, 10.387, 9.284], [0.707, 1.694, 6.654], [6.186, 9.282, 6.012], [2.077, 8.446, 6.774], [9.853, 7.606, 6.342], [4.667, 9.713, 6.4], [4.15, 2.096, 11.023], [4.128, 9.318, 12.996], [7.608, 4.694, 11.681], [6.606, 4.589, 9.243], [0.854, 7.152, 8.972], [9.024, 3.93, 11.33], [7.365, 2.613, 7.646], [5.077, 5.522, 11.271], [4.688, 10.034, 7.988], [3.522, 9.504, 10.32], [1.484, 6.818, 12.166], [0.662, 8.236, 10.161], [3.115, 1.091, 11.802], [10.065, 7.369, 7.968], [2.804, 2.816, 5.368], [7.881, 3.848, 8.564], [5.093, 1.107, 10.144], [8.117, 1.204, 11.943], [1.689, 9.894, 7.379], [1.978, 3.761, 7.645], [10.364, 4.719, 11.726], [7.178, 6.862, 10.351], [3.549, 8.567, 6.099], [7.71, 10.076, 8.035], [3.215, 9.902, 11.879], [1.268, 5.432, 11.344], [2.926, 2.761, 8.514], [8.186, 3.61, 5.349], [1.425, 3.113, 6.26], [6.059, 9.167, 10.081], [8.722, 9.177, 13.124], [9.02, 2.568, 12.183], [7.291, 8.409, 10.741], [2.553, 4.582, 11.775], [9.203, 0.1, 12.5], [0.767, 8.217, 11.777], [9.304, 6.249, 5.606], [7.235, 2.443, 6.024], [7.643, 9.903, 6.425], [7.726, 0.898, 5.733], [8.939, 3.544, 9.759], [4.213, 5.161, 13.816], [0.268, 4.088, 5.689], [0.856, 7.983, 5.791], [7.905, 4.297, 23.467], [5.774, 8.407, 15.541], [1.361, 2.544, 23.091], [-0.035, 1.671, 17.129], [7.903, 0.798, 23.463], [-0.11, 9.545, 21.706], [9.276, 7.794, 21.992], [3.854, 0.824, 19.892], [5.381, 9.67, 18.38], [-0.112, 2.546, 21.704], [3.242, 9.546, 19.106], [7.28, 10.211, 17.156], [6.661, 7.308, 19.379], [2.612, 9.552, 21.508], [1.473, 8.246, 19.429], [1.362, 9.545, 23.093], [1.362, 6.044, 23.087], [6.612, 6.045, 23.095], [6.619, 4.72, 18.902], [2.942, 2.572, 19.355], [4.028, 7.797, 21.989], [-0.133, 9.534, 19.298], [2.656, 7.797, 23.459], [6.493, 8.112, 17.32], [5.157, 6.06, 19.243], [9.838, 9.298, 17.474], [6.608, 2.544, 23.092], [1.174, 3.433, 19.23], [6.724, 3.193, 17.671], [8.406, 6.153, 19.196], [0.213, 0.796, 23.519], [0.44, 5.186, 16.259], [2.656, 4.294, 23.458], [9.276, 0.795, 21.992], [9.822, 3.405, 15.638], [5.465, 7.799, 23.52], [5.138, 2.544, 21.701], [2.954, 2.195, 17.45], [3.775, 7.536, 19.81], [8.57, 1.833, 15.134], [1.942, 0.575, 16.584], [2.614, 6.047, 21.503], [2.268, 5.878, 17.653], [5.14, 6.047, 21.705], [4.023, 0.794, 21.992], [0.215, 4.298, 23.517], [0.946, 3.082, 14.644], [7.864, 9.545, 21.508], [6.611, 9.545, 23.092], [9.274, 4.296, 21.992], [7.906, 7.795, 23.465], [9.916, 2.643, 19.033], [0.215, 7.792, 23.518], [1.829, 6.375, 19.602], [9.251, 0.18, 16.124], [4.988, 6.685, 17.408], [8.067, 6.821, 17.282], [9.494, 0.829, 19.812], [6.268, 1.452, 18.442], [7.862, 6.045, 21.509], [-0.11, 6.044, 21.698], [5.464, 4.295, 23.516], [5.718, 3.308, 16.051], [9.152, 4.32, 19.902], [4.027, 4.295, 21.987], [5.462, 0.794, 23.518], [2.609, 2.541, 21.504], [2.654, 0.797, 23.467], [3.852, 4.4, 19.763], [7.86, 2.549, 21.508], [9.332, 7.816, 19.9], [5.142, 9.546, 21.699], [1.025, 1.242, 13.338], [6.843, 3.472, 13.973], [9.368, 6.841, 15.351], [8.722, 4.686, 14.647], [3.712, 7.403, 15.506], [6.754, 1.238, 12.72], [0.91, 5.638, 17.425], [0.104, 5.987, 18.493], [8.529, 9.215, 14.694], [8.676, 3.407, 17.504], [3.061, 1.071, 15.01], [2.977, 9.401, 17.083], [0.515, -0.104, 15.235], [5.368, 0.068, 14.608], [6.293, 0.155, 18.051], [3.203, 3.53, 15.52], [1.563, 0.237, 18.829]]}, "run_times": ["melt and quench of 2 cells with the learned potential PET-MAD, 64 runs (161 atoms): 2,542 to 6,473 s each on 4 vCPUs (AMD EPYC, Intel Xeon).", "r²SCAN relaxation, 127 runs (161 atoms): 115 to 875 s each on 16 vCPUs (AMD EPYC, Intel Xeon).", "HSE06 single point, 4 runs (161 atoms): 391 to 465 s each on 16 vCPUs (AMD EPYC)."]}